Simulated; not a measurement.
{"formula": "ScPtCu", "space_group": "Cmcm", "property": "orbital make-up of the electronic states", "method": {"name": "r²SCAN, with Löwdin's projections of the states", "program": "our DFT code", "known_error": "In our tests on 61 crystals, our DFT code and VASP agreed within 0.05 eV on a centre and 1 point on a share nine times in ten, but another choice of orbitals often changes a share by 10 to 60% of itself, and typically moves a centre by 0.1 eV, or by 0.3 for an early metal's d and 0.7 for a metal's p."}, "notes": ["Our DFT code projects the states on free atoms' orbitals, made orthogonal by Löwdin's method, and our own script averages over energy, so counts and shares are approximate.", "A shell's centre is the mean energy of the middle 80% of its filled states, over all its element's atoms, and its marks are the means around their 10% and 90% points. Its count includes its share of the bonds, so a formally empty shell has one too.", "Energies are from the Fermi level, and states are counted down to −12 eV, or −17 for Sc 3d. A shell may have gaps between its marks, so its centre is a mean and needn't be a level. Weight in a distant band can pull a mark far out, and the centre too.", "Densities of states are of both spins, and are converged to about 5%, except beside narrow peaks and in dips. Those at the Fermi level are averaged over about 0.1 eV, so beside a steep edge they take in its tail.", "The rest of the states lies in shells that aren't named, such as most elements' outer s, or in no orbital, as between the atoms. Most metals' empty p shells aren't projected on, so their neighbours' counts and shares take in part of that weight.", "The d shell of Sc is wide enough to take in part of the neighbours' states, so its weight in the filled states and at the Fermi level can be too high.", "These states are calculated without spin–orbit coupling, which would split Pt 5d."], "structure": {"cell": {"a": 4.77, "b": 7.714, "c": 5.326}, "sites": [["Sc", "4c", 0, 0.3465, 0.25], ["Pt", "4c", 0, 0.6943, 0.25], ["Cu", "4a", 0, 0, 0]], "relaxed_in": "r²SCAN", "starting_structure": "a calculated one from the Alexandria database"}, "values": {"filled_shells": {"Sc 3d": {"electrons_per_atom": 1.8, "centre_eV": -2.86, "lower_mark_eV": -5.0, "upper_mark_eV": -0.3}, "Pt 5d": {"electrons_per_atom": 9.1, "centre_eV": -3.63, "lower_mark_eV": -4.8, "upper_mark_eV": -2.1}, "Cu 3d": {"electrons_per_atom": 9.8, "centre_eV": -2.67, "lower_mark_eV": -4.0, "upper_mark_eV": -1.9}}, "states_at_the_fermi_level_per_eV_per_atom": 0.41, "mean_states_per_eV_per_atom_in_ranges_from_the_fermi_level": {"−1.5 to 0 eV": 0.42, "−0.3 to 0 eV": 0.48, "0 to 0.3 eV": 0.38, "0 to 1.5 eV": 0.53}, "shares_at_the_fermi_level_percent": {"Sc 3d": 45, "Pt 5d": 9, "Cu 3d": 8, "the rest": 39}, "states_at_the_fermi_level_per_eV_per_atom_of_its_element": {"Sc 3d": 0.55, "Pt 5d": 0.11, "Cu 3d": 0.093}}, "ground_state": {"method": "r²SCAN", "program": "our DFT code", "energy_above_hull_meV_per_atom": 120, "magnetic_order": "none"}, "notes_on_the_results": {"notes": ["Within 1.5 eV of the Fermi level the density of states, per eV and atom and averaged over about 0.1 eV, is highest (0.70) at +1.00 eV. Within 1.5 eV of the Fermi level it is lowest (0.30) at the lower end of that range."]}, "run_times": {"this_property": ["Our DFT code, r²SCAN single point with density of states (6 atoms, 567 k-points, 3,328-point k-mesh for the density of states): 16 s on 16 vCPUs (AMD EPYC)."]}}